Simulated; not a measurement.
{"formula": "Sc4Ni2RhIn", "space_group": "R-3m", "property": "optical response and colour of a metal", "method": {"name": "r²SCAN", "program": "dft", "known_error": "In our tests on 21 metals, its reflectance near 633 nm missed the measured one by 4 percentage points in the median, but by 19 to 28 in copper, TiN and AuAl₂, and in an earlier test by 38 in VN."}, "notes": ["The spectrum is that of independent particles, without local fields or spin–orbit coupling. The free electrons' damping isn't calculated, but taken as 0.1 eV. The transitions between bands are smeared by 0.1 eV, and their lifetimes, which would smooth peaks and dips, are left out.", "A reflectance is a flat surface's at normal incidence, and the colour is that of its mirror reflection in daylight. They and ε are means over polarisations. The film is free-standing and has that mean ε, and the sunlight is AM1.5G. The sphere is far smaller than the wavelength, and a value for a range is a mean over photon energy. The dip is the lowest clear local minimum from 390 to 750 nm, and its place is only rough.", "These are the figures of the magnetic order that is given, and can change much with that order. The plasma energy and colour can be far off if the moments are false.", "The lowest plasmon is taken as the first energy at which ε₁ rises through zero with an ε₂ under 2, or under 5 if that zero is sharp. The strongest peak of energy loss can lie far higher. Over 8 eV ε₁ often grazes zero, so the plasmon can be many eV wide, and another zero could have counted. Its energy hasn't been tested against measurement."], "caution": "The crystal's structure or ground state is in some doubt; see the notes after the results.", "values": {"unscreened_plasma_energy_of_free_electrons_eV": 2.34, "least_unscreened_plasma_energy_over_polarisations_eV": 2.28, "polarisation_of_plasmon_and_onset": "none, as they are those of the mean ε", "lowest_plasmon_eV": 13.18, "interband_onset_eV": null, "reflectance_percent": {"450 nm": 39, "550 nm": 40, "633 nm": 44, "650 nm": 44}, "permittivity_at_633_nm": {"ε1": 0.59, "ε2": 12}, "dip_in_reflectance": {"wavelength_nm": 440, "reflectance_percent": 38}, "interband_ε2": {"0.5 eV": 196, "0.75 eV": 59, "1 eV": 28, "1.25 eV": 16, "1.5 eV": 10, "2 eV": 12, "3 eV": 11, "5 eV": 10}, "colour_CIELAB": {"L*": 70, "a*": 2, "b*": 2, "C*": 3}, "sunlight_absorbed_by_an_opaque_piece_percent": 43, "daylight_through_a_10_nm_film_percent": 37, "width_of_hyperbolic_range_eV": 0.0, "absorption_of_a_small_sphere_in_water_um2_per_um3": {"400 to 700 nm": 18, "700 to 1350 nm": 8.7}, "mean_interband_ε2_from_800_to_2500_nm": 46}, "structure": {"cell": {"a": 4.631, "c": 22.764}, "sites": [["Sc", "6c", 0, 0, 0.1165], ["Sc", "6c", 0, 0, 0.369], ["Ni", "6c", 0, 0, 0.2471], ["Rh", "3a", 0, 0, 0], ["In", "3b", 0, 0, 0.5]], "relaxed_in": "r²SCAN", "starting_structure": "a calculated one from the Alexandria database"}, "ground_state": {"method": "r²SCAN", "program": "dft", "energy_above_hull_meV_per_atom": 75, "magnetic_order": "antiferromagnetic"}, "notes_on_the_results": {"notes": ["The free electrons' plasma energy is 2.34 eV (2.3 across c and 2.5 along c). The mean ε₁ first rises through zero at 0.12 eV, but with an ε₂ of 234 that is too damped to count as a plasmon. The lowest zero that is sharp, or has little loss, is the plasmon at 13.18 eV.", "Up to 8 eV, the mean ε₂ of the transitions between bands has local peaks of 230 at 0.4 eV and 14 at 3.6 eV. It is already over 1 at 0.3 eV, the lowest energy that is looked at, so no onset is given. A clear window, in which it stays under 1 just above the plasmon, is looked for only where the plasmon lies under 5 eV.", "At 633 nm, depending on the polarisation, it reflects 43% across c and 47% along c, a contrast of 5 points by the unrounded values.", "The absorption of a small sphere of it in water has no strong, clear peak between 0.5 and 5 eV, but rises to 52 μm² per μm³ by 5 eV. The sphere's plasmon needs ε₁ near −3.5 and a small ε₂.", "From 3.69 eV to 3.90 eV, ε₁ is negative for one polarisation and positive for another, and that is the widest of several such stretches. But to count as hyperbolic it has to be larger in size than ε₂ in both, and no such range is 0.05 eV wide. Within that stretch it comes nearest at 3.78 eV, where ε is 0.85 + 13i across c and −0.78 + 13i along c.", "The remaining notes are on the crystal's structure and ground state.", "Only some starts reach its moments, and DFT often gives such a metal moments that the real one lacks, so this one's may not be real."]}, "run_times": {"this_property": ["r²SCAN single point with independent-particle optics (8 atoms, 784 k-points, 133 bands, k·p interpolation between the k-points, spin-polarised): 82 s on 16 vCPUs (AMD EPYC)."]}}